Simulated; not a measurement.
{"formula": "CaCu4As2", "space_group": "P4_2/mnm", "property": "band gap", "method": {"name": "HSE06, without phonons or spin–orbit coupling", "program": "dft", "known_error": "In our tests HSE06 closed several narrow gaps, of up to 0.3 eV, and an optical one of 0.75 eV. A zero can also be false where the real crystal has a lower symmetry."}, "structure": {"cell": {"a": 7.449, "c": 3.9}, "sites": [["Ca", "2a", 0, 0, 0], ["Cu", "8i", 0.1545, 0.5852, 0], ["As", "4f", 0.2818, 0.2818, 0]], "relaxed_in": "r²SCAN", "starting_structure": "a calculated one from the Alexandria database"}, "values": {"band_gap_eV": 0.0}, "ground_state": {"method": "r²SCAN", "program": "dft", "energy_above_hull_meV_per_atom": 0, "band_gap_eV": 0.0, "magnetic_order": "none"}, "run_times": {"this_property": ["HSE06 single point with band energies (14 atoms, 64 k-points, bands at 7 k-points): 33 s on 16 vCPUs (AMD EPYC)."]}}